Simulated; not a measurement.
{"formula": "CuMnSnSe4", "space_group": "Imma", "property": "plasma frequency and Fermi velocity", "method": {"name": "r²SCAN", "program": "The DFT code and BoltzTraP2 26.3.1", "known_error": "In our tests on 28 metals, its plasma frequencies missed the measured ones by 13% in the median and were mostly too high, most of all in the magnets Fe and FeSn, at 1.7 and 2.6 times the measured."}, "notes": ["BoltzTraP2 interpolated the bands from 1963 irreducible k-points. The sums over the Fermi surface are at 300 K, without spin–orbit coupling. The plasma frequency is Drude's, unscreened. All electrons are taken to have one mean free path λ, which isn't calculated. Correlations that make electrons heavier are left out.", "These are the figures of the magnetic order that is given, and can change much with that order.", "The remaining notes are on the crystal's structure and ground state.", "Without a U, r²SCAN can turn an insulating sulfide or selenide with moments into a metal, as r²SCAN did GaV₄S₈ in our tests, though most such metals had no gap in HSE06 either.", "r²SCAN can give a metal moments that are too large, or that the real one lacks, and can choose the wrong order."], "structure": {"cell": {"a": 7.594, "b": 7.736, "c": 10.722}, "sites": [["Cu", "4e", 0, 0.25, 0.6361], ["Mn", "4c", 0.25, 0.25, 0.25], ["Sn", "4a", 0, 0, 0], ["Se", "8h", 0, 0.0165, 0.2508], ["Se", "8i", 0.2482, 0.25, 0.4929]], "relaxed_in": "r²SCAN", "starting_structure": "a calculated one from the Alexandria database"}, "values": {"plasma_frequency_eV": 1.88, "rms_fermi_velocity_1e5_m_per_s": 3.26, "resistivity_times_mean_free_path_1e-16_ohm_m2": 47.7, "lowest_plasma_frequency_eV": 1.73, "highest_plasma_frequency_eV": 2.08, "resistivity_times_mean_free_path_along_best_axis_1e-16_ohm_m2": 38.3, "resistivity_times_mean_free_path_along_worst_axis_1e-16_ohm_m2": 57.4, "spin_polarisation_of_current_percent": 76}, "ground_state": {"method": "r²SCAN", "program": "dft", "energy_above_hull_meV_per_atom": 9, "magnetic_order": "ferromagnetic"}, "notes_on_the_results": {"notes": ["The plasma frequency is 2.08 eV along b, 1.82 along c and 1.73 along a, with a root mean square of 1.88.", "The resistivity times λ is 38.3 × 10⁻¹⁶ Ω m² along b, 51.7 along c and 57.4 along a, with a harmonic mean of 47.7.", "The mean plasma frequency is 1.76 eV for the majority spin and 0.66 eV for the minority spin, which add in squares. In these sums the two spins have 0.26 and 0.03 states per eV and atom, with root-mean-square velocities of 3.23 and 3.48 × 10⁵ m/s. With one relaxation time, the current's spin polarisation is 76%, in favour of the majority spin."]}, "run_times": {"this_property": ["r²SCAN single point with band energies, 14 runs (14 atoms, 300 k-points, spin-polarised): from 36 s (bands at 46 k-points) to 2.0 min (bands at 320 k-points) on 16 vCPUs, summing to 18 min.", "BoltzTraP2, band interpolation and Boltzmann transport, 5 runs (14 atoms): from 3 s (12 bands, 46 irreducible k-points) to 22 s (13 bands, 1,963 irreducible k-points) on 4 vCPUs (Intel Xeon), summing to 37 s.", "Together these used 4.8 vCPU-hours."]}}